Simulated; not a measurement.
{"formula": "Ti8Ir7Al15", "space_group": "Imm2", "property": "electric field gradients and quadrupole couplings", "method": {"name": "r²SCAN", "program": "dft", "known_error": "These runs use's own PAW data, which differ from the ground state's."}, "notes": ["The gradients are for atoms at rest. Vzz is the tensor's principal value of largest size. A coupling is the size of eQVzz/h, for the isotope's tabulated quadrupole moment Q (Stone, IAEA, INDC(NDS)-0833, 2021). A site's number counts its element's sites in the structure's order.", "Spin–orbit coupling is left out, which can move the gradients at and beside Ir. In our tests it moved some heavy elements' by next to nothing, and Bi's in Bi₂Se₃ by over half."], "caution": "Some of these results are doubtful; see the notes after them.", "values": {"sites": {"Ti1": {"Vzz_1e21_V_per_m2": 2.69, "asymmetry": 0.4, "isotope": "49Ti", "quadrupole_coupling_size_MHz": 16.1, "highest_NQR_line_MHz": 3.39}, "Ti2": {"Vzz_1e21_V_per_m2": 1.95, "asymmetry": 0.9, "isotope": "49Ti", "quadrupole_coupling_size_MHz": 11.6, "highest_NQR_line_MHz": 2.28}, "Ti3": {"Vzz_1e21_V_per_m2": 1.44, "asymmetry": 0.19, "isotope": "49Ti", "quadrupole_coupling_size_MHz": 8.59, "highest_NQR_line_MHz": 1.83}, "Ti4": {"Vzz_1e21_V_per_m2": 2.67, "asymmetry": 0.6, "isotope": "49Ti", "quadrupole_coupling_size_MHz": 16.0, "highest_NQR_line_MHz": 3.29}, "Ir1": {"Vzz_1e21_V_per_m2": 4.79, "asymmetry": 0.12, "Vzz_axis": "along a", "isotope": "191Ir", "quadrupole_coupling_size_MHz": 94.5, "highest_NQR_line_MHz": 47.4}, "Ir2": {"Vzz_1e21_V_per_m2": 3.74, "asymmetry": 0.32, "Vzz_axis": "along a", "isotope": "191Ir", "quadrupole_coupling_size_MHz": 73.7, "highest_NQR_line_MHz": 37.5}, "Ir3": {"Vzz_1e21_V_per_m2": -6.68, "asymmetry": 0.91, "Vzz_axis": "along a", "isotope": "191Ir", "quadrupole_coupling_size_MHz": 132, "highest_NQR_line_MHz": 74.5}, "Ir4": {"Vzz_1e21_V_per_m2": 4.94, "asymmetry": 0.9, "Vzz_axis": "at 51° to its shortest bond (to Al)", "isotope": "191Ir", "quadrupole_coupling_size_MHz": 97.5, "highest_NQR_line_MHz": 54.9}, "Al1": {"Vzz_1e21_V_per_m2": -0.07, "asymmetry": 0.36, "isotope": "27Al", "quadrupole_coupling_size_MHz": 0.232, "highest_NQR_line_MHz": 0.068}, "Al2": {"Vzz_1e21_V_per_m2": -0.94, "asymmetry": 0.79, "isotope": "27Al", "quadrupole_coupling_size_MHz": 3.34, "highest_NQR_line_MHz": 0.915}, "Al3": {"Vzz_1e21_V_per_m2": 4.16, "asymmetry": 0.08, "isotope": "27Al", "quadrupole_coupling_size_MHz": 14.8, "highest_NQR_line_MHz": 4.42}, "Al4": {"Vzz_1e21_V_per_m2": 4.37, "asymmetry": 0.2, "isotope": "27Al", "quadrupole_coupling_size_MHz": 15.5, "highest_NQR_line_MHz": 4.61}, "Al5": {"Vzz_1e21_V_per_m2": 0.39, "asymmetry": 0.02, "isotope": "27Al", "quadrupole_coupling_size_MHz": 1.37, "highest_NQR_line_MHz": 0.41}, "Al6": {"Vzz_1e21_V_per_m2": 0.96, "asymmetry": 0.31, "isotope": "27Al", "quadrupole_coupling_size_MHz": 3.39, "highest_NQR_line_MHz": 0.998}, "Al7": {"Vzz_1e21_V_per_m2": 4.31, "asymmetry": 0.24, "isotope": "27Al", "quadrupole_coupling_size_MHz": 15.3, "highest_NQR_line_MHz": 4.53}, "Al8": {"Vzz_1e21_V_per_m2": 4.03, "asymmetry": 0.14, "isotope": "27Al", "quadrupole_coupling_size_MHz": 14.3, "highest_NQR_line_MHz": 4.27}}}, "structure": {"cell": {"a": 8.598, "b": 8.622, "c": 12.168}, "sites": [["Ti", "2a", 0, 0, 0], ["Ti", "2a", 0, 0, 0.424], ["Ti", "4c", 0.2439, 0, 0.5962], ["Ti", "8e", 0.2132, 0.2114, 0.2212], ["Ir", "2a", 0, 0, 0.7162], ["Ir", "2b", 0, 0.5, 0.2142], ["Ir", "2b", 0, 0.5, 0.7165], ["Ir", "8e", 0.2501, 0.2518, 0.967], ["Al", "2a", 0, 0, 0.2128], ["Al", "4c", 0.2436, 0, 0.8387], ["Al", "4c", 0.307, 0, 0.0626], ["Al", "4c", 0.3117, 0, 0.3716], ["Al", "4d", 0, 0.2421, 0.8387], ["Al", "4d", 0, 0.2439, 0.5953], ["Al", "4d", 0, 0.3029, 0.0639], ["Al", "4d", 0, 0.312, 0.372]], "relaxed_in": "r²SCAN", "starting_structure": "a guess, made by putting other elements into another crystal's structure, and relaxing or resizing it with learned potentials"}, "ground_state": {"method": "r²SCAN", "program": "dft", "energy_above_hull_meV_per_atom": 0, "magnetic_order": "none"}, "notes_on_the_results": {"notes": ["By Löwdin's projections in the DFT code, Ir1's d orbitals hold 8.12 electrons, and dxy + dx²−y² − (dxz + dyz)/2 − dz² is +0.06, with z along the axis of Vzz; Ir3's d orbitals hold 8.18 electrons, and dxy + dx²−y² − (dxz + dyz)/2 − dz² is +0.01, with z along the axis of Vzz; Ir4's d orbitals hold 8.13 electrons, and dxy + dx²−y² − (dxz + dyz)/2 − dz² is −0.03, with z along the axis of Vzz. These counts move charge from anions to cations, so they compare only between sites with like neighbours, and to about 0.03 electron. A positive imbalance makes Vzz more positive, but uneven p orbitals, which aren't counted, often outweigh it.", "The gradient at Ir1, Ir2, Ir3 and Ir4 is less sure than the known error says.", "At Ti1, Ti2, Ti3, Ti4, Al1, Al2, Al3, Al4, Al5, Al6, Al7 and Al8, a coarser mesh of k-points may change the gradient by up to a quarter, or by 0.04 × 10²¹ V/m² where it is small.", "Where the asymmetry is near 1, Vzz's sign and axis say little."]}, "run_times": {"this_property": ["r²SCAN single point with electric field gradients (30 atoms, 6×6×6 k-mesh): 7.3 min on 4 vCPUs (Intel Xeon).", "r²SCAN single point with electric field gradients on a coarser k-mesh as a check (30 atoms, 5×5×5 k-mesh): 55 s on 4 vCPUs (Intel Xeon).", "r²SCAN single point (30 atoms, 192 k-points): 70 s on 16 vCPUs (Intel Xeon).", "Together these used 52 vCPU-minutes."]}}